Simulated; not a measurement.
{"formula": "MgHg3Te4", "space_group": "P-43m", "property": "surface energy and band edges", "of": {"face": "(2 1 0)", "terminations": ["half a plane of Hg, with half a plane of Te at 0.73 Å, Mg (out of MgHg) at 1.45 Å and 2 Te at 2.19 Å beneath it as cut", "Hg (out of MgHg), with half a plane of Te at 0.75 Å, half a plane of Hg at 1.45 Å and 2 Te at 2.17 Å beneath it as cut"]}, "method": {"name": "r²SCAN+rVV10 on a slab, with HSE06 for the band edges that are marked so", "program": "dft", "known_error": "In our tests on ten faces, ionisation energies were on average 0.4 eV off in HSE06 and 0.8 in r²SCAN, and up to 1.1 and 1.7 too low (MgO), and seven faces' affinities 0.3 and 0.4 eV off on average, and up to 0.9 and 1.2; the surface energy is untested."}, "notes": ["The cut isn't flat, but goes round some atoms.", "The cut breaks 7.4 Hg–Te (2.83 Å) and 1.1 Mg–Te (2.79 Å) bonds per nm², for the two new faces together.", "The slab's two sides differ, so its energy and stress are their means, and any pair of numbers is in the order of the terminations.", "The slab is bare and stoichiometric. A learned potential (PET-OMat) chose its cut and starting positions, from which r²SCAN+rVV10 relaxed it, with its middle held. A reconstruction may have been missed.", "The remaining notes are on the crystal's structure and ground state.", "The ground state's two gaps alone don't show whether spin–orbit coupling has inverted the bands.", "With spin–orbit coupling a gap in r²SCAN+rVV10 is usually too narrow, unless the bands are inverted, so it needn't be nearer the real one than the gap without."], "caution": "Some of these results are doubtful; see the notes after them.", "structure": {"cell": {"a": 6.504}, "sites": [["Mg", "1a", 0, 0, 0], ["Hg", "3c", 0, 0.5, 0.5], ["Te", "4e", 0.2473, 0.2473, 0.2473]], "relaxed_in": "r²SCAN+rVV10", "starting_structure": "a calculated one, made by putting other elements into a structure from the Materials Project or the Crystallography Open Database and relaxing it with the learned potential PET-OMat", "slab": {"atoms": 48, "thickness_A": 17.5, "surface_cell": {"a": 6.5, "b": 14.54, "gamma": 90.0}}}, "values": {"mean_surface_energy_J_per_m2": 0.29, "ionisation_energy_eV": [5.12, 5.15], "electron_affinity_eV": [4.74, 4.77], "ionisation_energy_hse06_eV": [5.32, 5.35], "electron_affinity_hse06_eV": [4.55, 4.58], "mean_tensile_surface_stress_averaged_over_directions_N_per_m": 0.3, "outer_atoms_move_out_from_slab_middle_A": [{"Hg": -1.35}, {"Hg": -1.36}]}, "ground_state": {"method": "r²SCAN+rVV10", "program": "dft", "energy_above_hull_meV_per_atom": 13, "magnetic_order": "none"}, "notes_on_the_results": {"notes": ["Relaxing moves Hg atoms by up to 1.5 Å, so the values are of a face that has rearranged, and may no longer end as it was cut.", "The values leave out spin–orbit coupling, which takes the crystal's gap from 0.37 to 0.13 eV, and can move both band edges. If it inverts the bands, the real face may have states that cross the gap.", "The remaining notes are on the crystal's structure and ground state.", "In r²SCAN+rVV10, a gap as narrow as this crystal's is often half the real one, or less."]}, "run_times": {"this_property": ["The learned potential PET-OMat, first guess at the structure, which DFT may not use (8 atoms): 13 s on 4 vCPUs (Intel Xeon).", "The learned potential PET-OMat, screening and relaxations of candidate slabs, 3 runs (at most 128 atoms): from 45 s (1 face) to 3.5 min (9 faces) on 16 vCPUs, summing to 5.4 min.", "r²SCAN+rVV10 relaxation in a fixed cell, 8 runs (cell with vacuum): from 19 s (16 atoms, 16 k-points, 6 steps) to 2.8 min (40 atoms, 12 k-points, 7 steps) on 16 vCPUs, summing to 13 min.", "r²SCAN+rVV10 single point, 6 runs: from 15 s (8 atoms, 150 k-points) to 58 s (24 atoms, 6 k-points, cell with vacuum) on 4 vCPUs, summing to 3.5 min.", "r²SCAN+rVV10 single point, 11 runs (cell with vacuum): from 17 s (24 atoms, 25 k-points) to 84 s (48 atoms, 10 k-points) on 16 vCPUs (AMD EPYC), summing to 9.8 min.", "r²SCAN+rVV10 single point with band energies, 4 runs (cell with vacuum): from 76 s (24 atoms, 25 k-points, bands at 11 k-points) to 3.3 min (48 atoms, 10 k-points, bands at 17 k-points) on 16 vCPUs, summing to 9.2 min.", "r²SCAN+rVV10 single point with band energies, 2 runs (8 atoms, bands at 1 k-point): 11 s (54 k-points) and 11 s (5×5×5 k-mesh) on 4 vCPUs (AMD EPYC).", "HSE06 single point with band energies (8 atoms, 54 k-points, bands at 1 k-point): 37 s on 16 vCPUs (AMD EPYC).", "HSE06 single point, 3 runs (cell with vacuum): from 4.7 min (16 atoms, 9 k-points) to 60 min (32 atoms, 6 k-points) on 16 vCPUs (AMD EPYC), summing to 73 min.", "Together these used 30 vCPU-hours.", "These runs were for 4 cuts of its faces together."]}}